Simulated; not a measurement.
{"formula": "Na2AgPdF6", "space_group": "P1", "property": "a calculation that gave no result", "of": {"calculation": "magnetocrystalline anisotropy", "settings": {"functional": "r2SCAN", "self-consistent": false}}, "method": {"name": "magnetocrystalline anisotropy, for the crystal as relaxed in r²SCAN", "program": "dft"}, "notes": ["The remaining notes are on the crystal's structure and ground state.", "r²SCAN can choose the wrong magnetic order, or give one to a crystal that really has none."], "caution": "The crystal's structure or ground state is in some doubt; see the notes after the results.", "structure": {"cell": {"a": 5.642, "b": 5.665, "c": 5.987, "alpha": 62.95, "beta": 62.41, "gamma": 60.94}, "sites": [["Na", "1a", 0, 0, 0], ["Na", "1a", 0.4871, 0.4808, 0.5293], ["Ag", "1a", 0.2014, 0.1961, 0.3903], ["Pd", "1a", 0.6925, 0.6884, 0.9162], ["F", "1a", 0.047, 0.7842, 0.7039], ["F", "1a", 0.3384, 0.6003, 0.1524], ["F", "1a", 0.4184, 0.0676, 0.6928], ["F", "1a", 0.6044, 0.8913, 0.157], ["F", "1a", 0.7914, 0.4498, 0.7015], ["F", "1a", 0.8886, 0.3093, 0.1945]], "relaxed_in": "r²SCAN", "starting_structure": "a calculated one from the Alexandria database"}, "ground_state": {"method": "r²SCAN", "program": "dft", "energy_above_hull_meV_per_atom": 27, "magnetic_order": "ferromagnetic"}, "notes_on_the_results": {"notes": ["The anisotropy is not settled, since second variation couldn't be solved, and self-consistent runs alone aren't made for an order of so low a symmetry. The finest k-mesh has 125 points, with a smearing of 0.05 eV.", "The remaining notes are on the crystal's structure and ground state.", "Without a U, the gap in r²SCAN of a compound with moments on an open d shell can be several times too narrow."]}, "run_times": {"this_calculation": ["r²SCAN single point with force-theorem magnetic anisotropy, stopped by an error (10 atoms, 5×5×5 k-mesh, spin-polarised): 76 s on 16 vCPUs (Intel Xeon).", "r²SCAN single point (10 atoms, 5×5×5 k-mesh, spin-polarised): 54 s on 16 vCPUs (Intel Xeon).", "pymatgen, Ewald sums of magnetic dipoles: 2 s on 4 vCPUs (Intel Xeon).", "Together these used 35 vCPU-minutes."]}}